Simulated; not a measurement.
{"material": "amorphous Ti₀.₅Y₀.₅O₁.₂₇N₀.₃₂ on 4H-SiC", "family": "amorphous insulators on GaN and silicon carbide", "design": {"channel": "4H-SiC", "host": "Y", "guest": "Ti", "share": 0.5, "nitrogen": 0.2}, "what": "one periodic stack of amorphous Ti₀.₅Y₀.₅O₁.₂₇N₀.₃₂ and 4H-SiC(0001), with two interfaces", "formula": "Ti19Y19C120H24N15O56Si120", "method": "Quenched from the melt with the learned potential PET-MAD, and partly relaxed in r²SCAN with the channel's inner planes held. The barriers use this stack's line-up, HSE06 edges for the channel, and dielectric-dependent PBE0 edges for the vibrating glass. The channel is two mirrored halves, whose backs are capped with hydrogen and face each other across a gap.", "check_against_measurements": {"summary": "Barriers for holes were compared with 18 photoemission values from three groups, mostly of simple oxides on GaN. A change of insulator within one group's values was 0.63 eV off, against 1.03 eV for predicting no change, but among the metal oxides alone it was hardly better than predicting no change. Barriers for electrons failed the same check (1.6 eV off, no better than no change), and oxynitrides, the interface's own dipole and the other properties are unchecked.", "properties": {"barrier for holes": {"bar": "missed, with an error in a change of 0.63 eV, where 0.5 was allowed and predicting no change gives 1.03", "least_change_taken_as_resolved": "0.65 eV"}}, "failed": {"barrier for electrons": "an error in a change of 1.63 eV, against a bar of 0.50 and 1.60 for predicting no change"}}, "known_limit": "Against 12 measured cases on GaN and SiC, ten of this method's conduction edges were within about 0.8 eV, as often high as low. MgO's was about 3 eV too low, and that of an oxide of Al and Ti 1.5 eV too high. So a change in the barrier for electrons between insulators was no better than predicting none.", "caveats": ["By our own rule, a cell is partly crystallised if its cations' strongest Bragg peak is over half a perfect crystal's. Glassy ones have 0.15 to 0.4 of it, and some lie between.", "The hybrid's gaps of these glasses can miss those of real films by about 2 eV either way. Silica's is 9.9 eV against a measured 8.9 (Afanas'ev and Stesmans, 2000), and MgO's barriers on GaN are 2.3 eV for holes and 0.1 for electrons, against a measured 1.2 and 2.8 (Supardan and colleagues, 2019)."], "quench_ps": 13.8, "partly_crystallised": false, "strongest_bragg_peak_of_the_cations": 0.265, "barriers_ev": {"electrons": -0.451, "holes": 1.56}, "r2scan_gap_at_one_k_point_ev": 1.801, "largest_force_left_ev_angstrom": 0.05, "structure_from_learned_potential": {"lattice_angstrom": [[9.228, 5.328, 0.0], [-9.228, 5.328, 0.0], [0.0, 0.0, 44.624]], "sites_fractional": [["Si", 0.9981, 0.4997, 0.6142], ["Si", 0.1667, 0.8329, 0.6129], ["Si", 0.0002, 1.0, 0.6155], ["Si", 0.1661, 0.3311, 0.615], ["Si", 0.3367, 0.6737, 0.614], ["Si", 0.332, 0.1665, 0.6139], ["Si", 0.497, 0.4953, 0.615], ["Si", 0.6666, 0.8363, 0.6137], ["Si", 0.5045, 0.0054, 0.615], ["Si", 0.6658, 0.336, 0.6138], ["Si", 0.837, 0.6697, 0.6137], ["Si", 0.8372, 0.1683, 0.6149], ["C", 0.1659, 0.6657, 0.5999], ["C", 0.3345, 0.0009, 0.6004], ["C", 0.1653, 0.1661, 0.6003], ["C", 0.3329, 0.501, 0.6014], ["C", 0.5014, 0.8374, 0.5995], ["C", 0.4981, 0.3325, 0.5997], ["C", 0.6652, 0.6647, 0.601], ["C", 0.8359, 0.0021, 0.6004], ["C", 0.6712, 0.1703, 0.6006], ["C", 0.8342, 0.502, 0.5998], ["C", 0.0015, 0.8361, 0.5996], ["C", 0.0019, 0.3346, 0.6005], ["Si", 0.1663, 0.6662, 0.5576], ["Si", 0.3337, 0.0003, 0.5579], ["Si", 0.166, 0.1663, 0.5579], ["Si", 0.3332, 0.5, 0.5583], ["Si", 0.5001, 0.8342, 0.5577], ["Si", 0.4996, 0.3333, 0.5576], ["Si", 0.6659, 0.6657, 0.5582], ["Si", 0.834, 0.0007, 0.558], ["Si", 0.6677, 0.167, 0.5581], ["Si", 0.8336, 0.5004, 0.5577], ["Si", 0.0002, 0.8342, 0.5576], ["Si", 0.0003, 0.3334, 0.558], ["C", 0.1667, 0.5, 0.5437], ["C", 0.3333, 0.8333, 0.5437], ["C", 0.1667, 1.0, 0.5437], ["C", 0.3333, 0.3333, 0.5437], ["C", 0.5, 0.6667, 0.5437], ["C", 0.5, 0.1667, 0.5437], ["C", 0.6667, 0.5, 0.5437], ["C", 0.8333, 0.8333, 0.5437], ["C", 0.6667, 1.0, 0.5437], ["C", 0.8333, 0.3333, 0.5437], ["C", 0.0, 0.6667, 0.5437], ["C", 0.0, 0.1667, 0.5437], ["Si", 0.1667, 0.5, 0.5013], ["Si", 0.3333, 0.8333, 0.5013], ["Si", 0.1667, 1.0, 0.5013], ["Si", 0.3333, 0.3333, 0.5013], ["Si", 0.5, 0.6667, 0.5013], ["Si", 0.5, 0.1667, 0.5013], ["Si", 0.6667, 0.5, 0.5013], ["Si", 0.8333, 0.8333, 0.5013], ["Si", 0.6667, 1.0, 0.5013], ["Si", 0.8333, 0.3333, 0.5013], ["Si", 0.0, 0.6667, 0.5013], ["Si", 0.0, 0.1667, 0.5013], ["C", 0.1667, 0.6667, 0.4871], ["C", 0.3333, 0.0, 0.4871], ["C", 0.1667, 0.1667, 0.4871], ["C", 0.3333, 0.5, 0.4871], ["C", 0.5, 0.8333, 0.4871], ["C", 0.5, 0.3333, 0.4871], ["C", 0.6667, 0.6667, 0.4871], ["C", 0.8333, 0.0, 0.4871], ["C", 0.6667, 0.1667, 0.4871], ["C", 0.8333, 0.5, 0.4871], ["C", 0.0, 0.8333, 0.4871], ["C", 0.0, 0.3333, 0.4871], ["Si", 0.1667, 0.6667, 0.4448], ["Si", 0.3333, 0.0, 0.4448], ["Si", 0.1667, 0.1667, 0.4448], ["Si", 0.3333, 0.5, 0.4448], ["Si", 0.5, 0.8333, 0.4448], ["Si", 0.5, 0.3333, 0.4448], ["Si", 0.6667, 0.6667, 0.4448], ["Si", 0.8333, 0.0, 0.4448], ["Si", 0.6667, 0.1667, 0.4448], ["Si", 0.8333, 0.5, 0.4448], ["Si", 0.0, 0.8333, 0.4448], ["Si", 0.0, 0.3333, 0.4448], ["C", 1.0, 0.5, 0.4309], ["C", 0.1667, 0.8333, 0.4309], ["C", 0.0, 0.0, 0.4309], ["C", 0.1667, 0.3333, 0.4309], ["C", 0.3333, 0.6667, 0.4309], ["C", 0.3333, 0.1667, 0.4309], ["C", 0.5, 0.5, 0.4309], ["C", 0.6667, 0.8333, 0.4309], ["C", 0.5, 1.0, 0.4309], ["C", 0.6667, 0.3333, 0.4309], ["C", 0.8333, 0.6667, 0.4309], ["C", 0.8333, 0.1667, 0.4309], ["Si", 1.0, 0.5, 0.3884], ["Si", 0.1667, 0.8333, 0.3884], ["Si", 0.0, 0.0, 0.3884], ["Si", 0.1667, 0.3333, 0.3884], ["Si", 0.3333, 0.6667, 0.3884], ["Si", 0.3333, 0.1667, 0.3884], ["Si", 0.5, 0.5, 0.3884], ["Si", 0.6667, 0.8333, 0.3884], ["Si", 0.5, 1.0, 0.3884], ["Si", 0.6667, 0.3333, 0.3884], ["Si", 0.8333, 0.6667, 0.3884], ["Si", 0.8333, 0.1667, 0.3884], ["C", 0.1667, 0.6667, 0.3743], ["C", 0.3333, 0.0, 0.3743], ["C", 0.1667, 0.1667, 0.3743], ["C", 0.3333, 0.5, 0.3743], ["C", 0.5, 0.8333, 0.3743], ["C", 0.5, 0.3333, 0.3743], ["C", 0.6667, 0.6667, 0.3743], ["C", 0.8333, 0.0, 0.3743], ["C", 0.6667, 0.1667, 0.3743], ["C", 0.8333, 0.5, 0.3743], ["C", 0.0, 0.8333, 0.3743], ["C", 0.0, 0.3333, 0.3743], ["H", 0.1667, 0.6667, 0.3503], ["H", 0.3333, 0.0, 0.3503], ["H", 0.1667, 0.1667, 0.3503], ["H", 0.3333, 0.5, 0.3503], ["H", 0.5, 0.8333, 0.3503], ["H", 0.5, 0.3333, 0.3503], ["H", 0.6667, 0.6667, 0.3503], ["H", 0.8333, 0.0, 0.3503], ["H", 0.6667, 0.1667, 0.3503], ["H", 0.8333, 0.5, 0.3503], ["H", 0.0, 0.8333, 0.3503], ["H", 0.0, 0.3333, 0.3503], ["Si", 0.0003, 0.5013, 0.9996], ["Si", 0.1664, 0.837, 0.0008], ["Si", 0.9992, 0.0097, 0.9989], ["Si", 0.172, 0.3405, 0.9986], ["Si", 0.3327, 0.6732, 0.0011], ["Si", 0.3369, 0.171, 0.9985], ["Si", 0.501, 0.509, 0.9991], ["Si", 0.67, 0.8423, 0.0], ["Si", 0.4982, 0.0035, 0.9978], ["Si", 0.6675, 0.335, 0.999], ["Si", 0.8355, 0.6727, 0.0003], ["Si", 0.8308, 0.1711, 0.0027], ["C", 0.1641, 0.6687, 0.0146], ["C", 0.3334, 0.0033, 0.0137], ["C", 0.1698, 0.1724, 0.0125], ["C", 0.3341, 0.506, 0.014], ["C", 0.501, 0.8386, 0.0138], ["C", 0.5019, 0.3393, 0.013], ["C", 0.6689, 0.6735, 0.0139], ["C", 0.8346, 0.006, 0.0151], ["C", 0.6635, 0.1689, 0.0146], ["C", 0.8341, 0.5028, 0.0134], ["C", 0.001, 0.8412, 0.0136], ["C", 0.0026, 0.3368, 0.0138], ["Si", 0.1659, 0.6668, 0.0566], ["Si", 0.3337, 0.0009, 0.056], ["Si", 0.1675, 0.1676, 0.0556], ["Si", 0.3335, 0.5007, 0.0562], ["Si", 0.5004, 0.8346, 0.0561], ["Si", 0.5004, 0.3343, 0.0557], ["Si", 0.6669, 0.6677, 0.0562], ["Si", 0.8335, 0.0006, 0.0568], ["Si", 0.6652, 0.1667, 0.0565], ["Si", 0.8333, 0.5002, 0.0561], ["Si", 0.0002, 0.8351, 0.0562], ["Si", 0.001, 0.3342, 0.0564], ["C", 0.1667, 0.5, 0.0704], ["C", 0.3333, 0.8333, 0.0704], ["C", 0.1667, 1.0, 0.0704], ["C", 0.3333, 0.3333, 0.0704], ["C", 0.5, 0.6667, 0.0704], ["C", 0.5, 0.1667, 0.0704], ["C", 0.6667, 0.5, 0.0704], ["C", 0.8333, 0.8333, 0.0704], ["C", 0.6667, 1.0, 0.0704], ["C", 0.8333, 0.3333, 0.0704], ["C", 0.0, 0.6667, 0.0704], ["C", 0.0, 0.1667, 0.0704], ["Si", 0.1667, 0.5, 0.1128], ["Si", 0.3333, 0.8333, 0.1128], ["Si", 0.1667, 1.0, 0.1128], ["Si", 0.3333, 0.3333, 0.1128], ["Si", 0.5, 0.6667, 0.1128], ["Si", 0.5, 0.1667, 0.1128], ["Si", 0.6667, 0.5, 0.1128], ["Si", 0.8333, 0.8333, 0.1128], ["Si", 0.6667, 1.0, 0.1128], ["Si", 0.8333, 0.3333, 0.1128], ["Si", 0.0, 0.6667, 0.1128], ["Si", 0.0, 0.1667, 0.1128], ["C", 0.1667, 0.6667, 0.127], ["C", 0.3333, 0.0, 0.127], ["C", 0.1667, 0.1667, 0.127], ["C", 0.3333, 0.5, 0.127], ["C", 0.5, 0.8333, 0.127], ["C", 0.5, 0.3333, 0.127], ["C", 0.6667, 0.6667, 0.127], ["C", 0.8333, 0.0, 0.127], ["C", 0.6667, 0.1667, 0.127], ["C", 0.8333, 0.5, 0.127], ["C", 0.0, 0.8333, 0.127], ["C", 0.0, 0.3333, 0.127], ["Si", 0.1667, 0.6667, 0.1693], ["Si", 0.3333, 0.0, 0.1693], ["Si", 0.1667, 0.1667, 0.1693], ["Si", 0.3333, 0.5, 0.1693], ["Si", 0.5, 0.8333, 0.1693], ["Si", 0.5, 0.3333, 0.1693], ["Si", 0.6667, 0.6667, 0.1693], ["Si", 0.8333, 0.0, 0.1693], ["Si", 0.6667, 0.1667, 0.1693], ["Si", 0.8333, 0.5, 0.1693], ["Si", 0.0, 0.8333, 0.1693], ["Si", 0.0, 0.3333, 0.1693], ["C", 1.0, 0.5, 0.1833], ["C", 0.1667, 0.8333, 0.1833], ["C", 0.0, 0.0, 0.1833], ["C", 0.1667, 0.3333, 0.1833], ["C", 0.3333, 0.6667, 0.1833], ["C", 0.3333, 0.1667, 0.1833], ["C", 0.5, 0.5, 0.1833], ["C", 0.6667, 0.8333, 0.1833], ["C", 0.5, 1.0, 0.1833], ["C", 0.6667, 0.3333, 0.1833], ["C", 0.8333, 0.6667, 0.1833], ["C", 0.8333, 0.1667, 0.1833], ["Si", 1.0, 0.5, 0.2257], ["Si", 0.1667, 0.8333, 0.2257], ["Si", 0.0, 0.0, 0.2257], ["Si", 0.1667, 0.3333, 0.2257], ["Si", 0.3333, 0.6667, 0.2257], ["Si", 0.3333, 0.1667, 0.2257], ["Si", 0.5, 0.5, 0.2257], ["Si", 0.6667, 0.8333, 0.2257], ["Si", 0.5, 1.0, 0.2257], ["Si", 0.6667, 0.3333, 0.2257], ["Si", 0.8333, 0.6667, 0.2257], ["Si", 0.8333, 0.1667, 0.2257], ["C", 0.1667, 0.6667, 0.2398], ["C", 0.3333, 0.0, 0.2398], ["C", 0.1667, 0.1667, 0.2398], ["C", 0.3333, 0.5, 0.2398], ["C", 0.5, 0.8333, 0.2398], ["C", 0.5, 0.3333, 0.2398], ["C", 0.6667, 0.6667, 0.2398], ["C", 0.8333, 0.0, 0.2398], ["C", 0.6667, 0.1667, 0.2398], ["C", 0.8333, 0.5, 0.2398], ["C", 0.0, 0.8333, 0.2398], ["C", 0.0, 0.3333, 0.2398], ["H", 0.1667, 0.6667, 0.2638], ["H", 0.3333, 0.0, 0.2638], ["H", 0.1667, 0.1667, 0.2638], ["H", 0.3333, 0.5, 0.2638], ["H", 0.5, 0.8333, 0.2638], ["H", 0.5, 0.3333, 0.2638], ["H", 0.6667, 0.6667, 0.2638], ["H", 0.8333, 0.0, 0.2638], ["H", 0.6667, 0.1667, 0.2638], ["H", 0.8333, 0.5, 0.2638], ["H", 0.0, 0.8333, 0.2638], ["H", 0.0, 0.3333, 0.2638], ["O", 0.3345, 0.6874, 0.6506], ["Y", 0.1205, 0.7742, 0.8075], ["O", 0.8563, 0.1774, 0.6525], ["Y", 0.1788, 0.5141, 0.6787], ["O", 0.4381, 0.263, 0.7072], ["Ti", 0.0211, 0.8478, 0.6743], ["N", 0.5147, 0.3159, 0.9041], ["O", 0.3014, 0.457, 0.7585], ["N", 0.4928, 0.0093, 0.9594], ["O", 0.9322, 0.3931, 0.8094], ["O", 0.1709, 0.908, 0.7025], ["O", 0.8684, 0.7607, 0.7035], ["Y", 0.5158, 0.1102, 0.8055], ["O", 0.4445, 0.876, 0.8842], ["O", 0.3285, 0.1771, 0.6505], ["N", 0.2382, 0.5936, 0.9096], ["Y", 0.0334, 0.1536, 0.8746], ["Y", 0.3581, 0.8718, 0.6829], ["N", 0.9708, 0.2474, 0.9151], ["O", 0.0196, 0.3336, 0.7081], ["O", 0.3231, 0.6868, 0.9645], ["Y", 0.863, 0.3613, 0.7603], ["N", 0.2788, 0.6749, 0.7184], ["O", 0.3056, 0.9446, 0.7795], ["O", 0.024, 0.2745, 0.7666], ["Y", 0.4552, 0.4321, 0.8631], ["O", 0.3905, 0.4654, 0.8172], ["O", 0.7991, 0.9302, 0.7834], ["Ti", 0.6629, 0.3105, 0.8833], ["O", 0.5052, 0.5256, 0.9631], ["O", 0.6365, 0.1435, 0.9055], ["N", 0.8208, 0.465, 0.7217], ["O", 0.6658, 0.3457, 0.6498], ["Y", 0.5201, 0.7309, 0.8183], ["Ti", 0.3183, 0.7884, 0.7546], ["O", 0.841, 0.6763, 0.9637], ["O", 0.5932, 0.6893, 0.8631], ["O", 0.3549, 0.1731, 0.9619], ["Y", 0.6595, 0.6813, 0.677], ["N", 0.6585, 0.3577, 0.7899], ["Ti", 0.8475, 0.7894, 0.7944], ["Y", 0.5019, 0.8383, 0.9328], ["O", 0.852, 0.6856, 0.6503], ["O", 0.7886, 0.6994, 0.9046], ["N", 0.6723, 0.3266, 0.9598], ["O", 0.991, 0.4893, 0.6514], ["Y", 0.6661, 0.9505, 0.7424], ["O", 0.0911, 0.734, 0.9105], ["Y", 0.9983, 0.8507, 0.934], ["Y", 0.6584, 0.5136, 0.9349], ["Y", 0.9226, 0.6493, 0.8741], ["O", 0.8394, 0.0468, 0.7074], ["O", 0.35, 0.1708, 0.8298], ["Y", 0.2991, 0.0726, 0.7345], ["O", 0.6081, 0.5682, 0.7351], ["O", 0.6805, 0.8677, 0.9635], ["N", 0.8324, 0.4465, 0.9043], ["Ti", 0.35, 0.3075, 0.6798], ["O", 0.1598, 0.6367, 0.778], ["N", 0.4639, 0.7544, 0.7661], ["N", 0.9838, 0.0209, 0.9603], ["O", 0.1639, 0.3218, 0.6524], ["Ti", 0.7736, 0.4223, 0.8222], ["O", 0.4453, 0.9703, 0.7284], ["O", 0.5518, 0.947, 0.8289], ["O", 0.4877, 0.4804, 0.6527], ["O", 0.9214, 0.73, 0.7651], ["Ti", 0.2726, 0.7149, 0.8738], ["O", 0.8206, 0.1752, 0.9656], ["Ti", 0.7631, 0.8373, 0.8818], ["O", 0.9805, 0.9378, 0.8858], ["O", 0.0483, 0.9444, 0.8096], ["Ti", 0.4201, 0.6254, 0.7295], ["Ti", 0.8544, 0.0577, 0.9404], ["O", 0.1871, 0.3546, 0.962], ["Y", 0.1825, 0.4588, 0.8016], ["N", 0.7203, 0.9403, 0.9071], ["Ti", 0.1711, 0.3929, 0.9224], ["Ti", 0.8524, 0.3416, 0.935], ["Y", 0.5001, 0.4391, 0.7774], ["Ti", 0.9728, 0.1323, 0.6804], ["O", 0.7051, 0.1338, 0.7727], ["O", 0.5674, 0.7732, 0.7081], ["O", 0.6767, 0.459, 0.8545], ["Y", 0.8045, 0.3366, 0.6801], ["O", 0.159, 0.8244, 0.6498], ["O", 0.0905, 0.2222, 0.8256], ["O", 0.5077, 0.0138, 0.6511], ["O", 0.662, 0.6527, 0.7988], ["O", 0.2946, 0.6322, 0.8397], ["Ti", 0.1514, 0.658, 0.9408], ["Ti", 0.1951, 0.1365, 0.8084], ["O", 0.6669, 0.8392, 0.6495], ["O", 0.8055, 0.0122, 0.8527], ["Ti", 0.8023, 0.6184, 0.7325], ["O", 0.3243, 0.4534, 0.7025], ["N", 0.6901, 0.212, 0.8456], ["Y", 0.8485, 0.1307, 0.809], ["O", 0.1573, 0.8234, 0.9639], ["N", 0.0004, 0.9961, 0.6554], ["O", 0.1483, 0.7619, 0.8548], ["O", 0.2438, 0.3358, 0.8906], ["Ti", 0.149, 0.3132, 0.7344], ["O", 0.2739, 0.2034, 0.7711], ["Ti", 0.6396, 0.0348, 0.8678], ["O", 0.8927, 0.6452, 0.823], ["O", 0.152, 0.1755, 0.7081], ["N", 0.0025, 0.4931, 0.9598], ["Ti", 0.504, 0.1726, 0.9393]]}, "structure_after_r2scan": {"lattice_angstrom": [[9.228, 5.328, 0.0], [-9.228, 5.328, 0.0], [0.0, 0.0, 44.624]], "sites_fractional": [["Si", 0.9971, 0.4962, 0.6141], ["Si", 0.1658, 0.8295, 0.6126], ["Si", 0.999, 0.9959, 0.6151], ["Si", 0.1644, 0.3267, 0.6147], ["Si", 0.335, 0.6697, 0.6139], ["Si", 0.3312, 0.1627, 0.6136], ["Si", 0.4949, 0.491, 0.6149], ["Si", 0.6651, 0.8324, 0.614], ["Si", 0.5029, 0.0016, 0.6151], ["Si", 0.6647, 0.3332, 0.6138], ["Si", 0.8363, 0.6659, 0.6132], ["Si", 0.8355, 0.1644, 0.6145], ["C", 0.1649, 0.6627, 0.5999], ["C", 0.3335, 0.9977, 0.6003], ["C", 0.1645, 0.1627, 0.6002], ["C", 0.3315, 0.4977, 0.6014], ["C", 0.5003, 0.8341, 0.5997], ["C", 0.4972, 0.3293, 0.5996], ["C", 0.6642, 0.6615, 0.6011], ["C", 0.834, 0.9983, 0.6005], ["C", 0.6695, 0.1672, 0.6007], ["C", 0.8333, 0.4987, 0.5997], ["C", 0.0007, 0.8328, 0.5994], ["C", 0.0006, 0.3312, 0.6004], ["Si", 0.1661, 0.6656, 0.5576], ["Si", 0.3335, 0.9997, 0.5578], ["Si", 0.1657, 0.1657, 0.5578], ["Si", 0.3329, 0.4995, 0.5582], ["Si", 0.5, 0.8337, 0.5578], ["Si", 0.4995, 0.3327, 0.5576], ["Si", 0.6656, 0.665, 0.5582], ["Si", 0.8337, 0.0, 0.558], ["Si", 0.6674, 0.1665, 0.5581], ["Si", 0.8335, 0.4998, 0.5576], ["Si", 0.0001, 0.8338, 0.5574], ["Si", 0.0001, 0.3329, 0.5579], ["C", 0.1667, 0.5, 0.5437], ["C", 0.3333, 0.8333, 0.5437], ["C", 0.1667, 1.0, 0.5437], ["C", 0.3333, 0.3333, 0.5437], ["C", 0.5, 0.6667, 0.5437], ["C", 0.5, 0.1667, 0.5437], ["C", 0.6667, 0.5, 0.5437], ["C", 0.8333, 0.8333, 0.5437], ["C", 0.6667, 1.0, 0.5437], ["C", 0.8333, 0.3333, 0.5437], ["C", 0.0, 0.6667, 0.5437], ["C", 0.0, 0.1667, 0.5437], ["Si", 0.1667, 0.5, 0.5013], ["Si", 0.3333, 0.8333, 0.5013], ["Si", 0.1667, 1.0, 0.5013], ["Si", 0.3333, 0.3333, 0.5013], ["Si", 0.5, 0.6667, 0.5013], ["Si", 0.5, 0.1667, 0.5013], ["Si", 0.6667, 0.5, 0.5013], ["Si", 0.8333, 0.8333, 0.5013], ["Si", 0.6667, 1.0, 0.5013], ["Si", 0.8333, 0.3333, 0.5013], ["Si", 0.0, 0.6667, 0.5013], ["Si", 0.0, 0.1667, 0.5013], ["C", 0.1667, 0.6667, 0.4871], ["C", 0.3333, 0.0, 0.4871], ["C", 0.1667, 0.1667, 0.4871], ["C", 0.3333, 0.5, 0.4871], ["C", 0.5, 0.8333, 0.4871], ["C", 0.5, 0.3333, 0.4871], ["C", 0.6667, 0.6667, 0.4871], ["C", 0.8333, 0.0, 0.4871], ["C", 0.6667, 0.1667, 0.4871], ["C", 0.8333, 0.5, 0.4871], ["C", 0.0, 0.8333, 0.4871], ["C", 0.0, 0.3333, 0.4871], ["Si", 0.1667, 0.6667, 0.4448], ["Si", 0.3333, 0.0, 0.4448], ["Si", 0.1667, 0.1667, 0.4448], ["Si", 0.3333, 0.5, 0.4448], ["Si", 0.5, 0.8333, 0.4448], ["Si", 0.5, 0.3333, 0.4448], ["Si", 0.6667, 0.6667, 0.4448], ["Si", 0.8333, 0.0, 0.4448], ["Si", 0.6667, 0.1667, 0.4448], ["Si", 0.8333, 0.5, 0.4448], ["Si", 0.0, 0.8333, 0.4448], ["Si", 0.0, 0.3333, 0.4448], ["C", 1.0, 0.5, 0.4309], ["C", 0.1667, 0.8333, 0.4309], ["C", 0.0, 0.0, 0.4309], ["C", 0.1667, 0.3333, 0.4309], ["C", 0.3333, 0.6667, 0.4309], ["C", 0.3333, 0.1667, 0.4309], ["C", 0.5, 0.5, 0.4309], ["C", 0.6667, 0.8333, 0.4309], ["C", 0.5, 1.0, 0.4309], ["C", 0.6667, 0.3333, 0.4309], ["C", 0.8333, 0.6667, 0.4309], ["C", 0.8333, 0.1667, 0.4309], ["Si", 1.0, 0.5, 0.3884], ["Si", 0.1667, 0.8333, 0.3884], ["Si", 0.0, 0.0, 0.3884], ["Si", 0.1667, 0.3333, 0.3884], ["Si", 0.3333, 0.6667, 0.3884], ["Si", 0.3333, 0.1667, 0.3884], ["Si", 0.5, 0.5, 0.3884], ["Si", 0.6667, 0.8333, 0.3884], ["Si", 0.5, 1.0, 0.3884], ["Si", 0.6667, 0.3333, 0.3884], ["Si", 0.8333, 0.6667, 0.3884], ["Si", 0.8333, 0.1667, 0.3884], ["C", 0.1667, 0.6667, 0.3743], ["C", 0.3333, 0.0, 0.3743], ["C", 0.1667, 0.1667, 0.3743], ["C", 0.3333, 0.5, 0.3743], ["C", 0.5, 0.8333, 0.3743], ["C", 0.5, 0.3333, 0.3743], ["C", 0.6667, 0.6667, 0.3743], ["C", 0.8333, 0.0, 0.3743], ["C", 0.6667, 0.1667, 0.3743], ["C", 0.8333, 0.5, 0.3743], ["C", 0.0, 0.8333, 0.3743], ["C", 0.0, 0.3333, 0.3743], ["H", 0.1667, 0.6667, 0.3503], ["H", 0.3333, 0.0, 0.3503], ["H", 0.1667, 0.1667, 0.3503], ["H", 0.3333, 0.5, 0.3503], ["H", 0.5, 0.8333, 0.3503], ["H", 0.5, 0.3333, 0.3503], ["H", 0.6667, 0.6667, 0.3503], ["H", 0.8333, 0.0, 0.3503], ["H", 0.6667, 0.1667, 0.3503], ["H", 0.8333, 0.5, 0.3503], ["H", 0.0, 0.8333, 0.3503], ["H", 0.0, 0.3333, 0.3503], ["Si", 0.9989, 0.4984, 0.0004], ["Si", 0.1659, 0.8334, 0.0006], ["Si", 0.9992, 0.0055, 0.9989], ["Si", 0.1707, 0.3371, 0.9991], ["Si", 0.3329, 0.6704, 0.0007], ["Si", 0.336, 0.1682, 0.9991], ["Si", 0.5002, 0.5052, 0.999], ["Si", 0.6688, 0.8392, 0.0003], ["Si", 0.4976, 0.001, 0.9986], ["Si", 0.667, 0.3317, 0.9994], ["Si", 0.8338, 0.669, 0.0003], ["Si", 0.8303, 0.1677, 0.0029], ["C", 0.1648, 0.6663, 0.0145], ["C", 0.332, 0.0004, 0.0138], ["C", 0.169, 0.1694, 0.0127], ["C", 0.3337, 0.5035, 0.0137], ["C", 0.5001, 0.8356, 0.0138], ["C", 0.5014, 0.3365, 0.0131], ["C", 0.6678, 0.6706, 0.0137], ["C", 0.8343, 0.0031, 0.015], ["C", 0.6637, 0.1664, 0.0148], ["C", 0.833, 0.5004, 0.0136], ["C", 0.0003, 0.8373, 0.0134], ["C", 0.0015, 0.3338, 0.014], ["Si", 0.1661, 0.6662, 0.0566], ["Si", 0.3332, 0.0001, 0.0561], ["Si", 0.1671, 0.1669, 0.0558], ["Si", 0.3335, 0.5005, 0.0561], ["Si", 0.5, 0.8338, 0.0562], ["Si", 0.5004, 0.3339, 0.0558], ["Si", 0.6666, 0.6673, 0.0561], ["Si", 0.8336, 0.0001, 0.0568], ["Si", 0.6652, 0.1662, 0.0567], ["Si", 0.8329, 0.4997, 0.0562], ["Si", 0.0001, 0.8345, 0.0561], ["Si", 0.0008, 0.3337, 0.0565], ["C", 0.1667, 0.5, 0.0704], ["C", 0.3333, 0.8333, 0.0704], ["C", 0.1667, 1.0, 0.0704], ["C", 0.3333, 0.3333, 0.0704], ["C", 0.5, 0.6667, 0.0704], ["C", 0.5, 0.1667, 0.0704], ["C", 0.6667, 0.5, 0.0704], ["C", 0.8333, 0.8333, 0.0704], ["C", 0.6667, 1.0, 0.0704], ["C", 0.8333, 0.3333, 0.0704], ["C", 0.0, 0.6667, 0.0704], ["C", 0.0, 0.1667, 0.0704], ["Si", 0.1667, 0.5, 0.1128], ["Si", 0.3333, 0.8333, 0.1128], ["Si", 0.1667, 1.0, 0.1128], ["Si", 0.3333, 0.3333, 0.1128], ["Si", 0.5, 0.6667, 0.1128], ["Si", 0.5, 0.1667, 0.1128], ["Si", 0.6667, 0.5, 0.1128], ["Si", 0.8333, 0.8333, 0.1128], ["Si", 0.6667, 1.0, 0.1128], ["Si", 0.8333, 0.3333, 0.1128], ["Si", 0.0, 0.6667, 0.1128], ["Si", 0.0, 0.1667, 0.1128], ["C", 0.1667, 0.6667, 0.127], ["C", 0.3333, 0.0, 0.127], ["C", 0.1667, 0.1667, 0.127], ["C", 0.3333, 0.5, 0.127], ["C", 0.5, 0.8333, 0.127], ["C", 0.5, 0.3333, 0.127], ["C", 0.6667, 0.6667, 0.127], ["C", 0.8333, 0.0, 0.127], ["C", 0.6667, 0.1667, 0.127], ["C", 0.8333, 0.5, 0.127], ["C", 0.0, 0.8333, 0.127], ["C", 0.0, 0.3333, 0.127], ["Si", 0.1667, 0.6667, 0.1693], ["Si", 0.3333, 0.0, 0.1693], ["Si", 0.1667, 0.1667, 0.1693], ["Si", 0.3333, 0.5, 0.1693], ["Si", 0.5, 0.8333, 0.1693], ["Si", 0.5, 0.3333, 0.1693], ["Si", 0.6667, 0.6667, 0.1693], ["Si", 0.8333, 0.0, 0.1693], ["Si", 0.6667, 0.1667, 0.1693], ["Si", 0.8333, 0.5, 0.1693], ["Si", 0.0, 0.8333, 0.1693], ["Si", 0.0, 0.3333, 0.1693], ["C", 1.0, 0.5, 0.1833], ["C", 0.1667, 0.8333, 0.1833], ["C", 0.0, 0.0, 0.1833], ["C", 0.1667, 0.3333, 0.1833], ["C", 0.3333, 0.6667, 0.1833], ["C", 0.3333, 0.1667, 0.1833], ["C", 0.5, 0.5, 0.1833], ["C", 0.6667, 0.8333, 0.1833], ["C", 0.5, 1.0, 0.1833], ["C", 0.6667, 0.3333, 0.1833], ["C", 0.8333, 0.6667, 0.1833], ["C", 0.8333, 0.1667, 0.1833], ["Si", 1.0, 0.5, 0.2257], ["Si", 0.1667, 0.8333, 0.2257], ["Si", 0.0, 0.0, 0.2257], ["Si", 0.1667, 0.3333, 0.2257], ["Si", 0.3333, 0.6667, 0.2257], ["Si", 0.3333, 0.1667, 0.2257], ["Si", 0.5, 0.5, 0.2257], ["Si", 0.6667, 0.8333, 0.2257], ["Si", 0.5, 1.0, 0.2257], ["Si", 0.6667, 0.3333, 0.2257], ["Si", 0.8333, 0.6667, 0.2257], ["Si", 0.8333, 0.1667, 0.2257], ["C", 0.1667, 0.6667, 0.2398], ["C", 0.3333, 0.0, 0.2398], ["C", 0.1667, 0.1667, 0.2398], ["C", 0.3333, 0.5, 0.2398], ["C", 0.5, 0.8333, 0.2398], ["C", 0.5, 0.3333, 0.2398], ["C", 0.6667, 0.6667, 0.2398], ["C", 0.8333, 0.0, 0.2398], ["C", 0.6667, 0.1667, 0.2398], ["C", 0.8333, 0.5, 0.2398], ["C", 0.0, 0.8333, 0.2398], ["C", 0.0, 0.3333, 0.2398], ["H", 0.1667, 0.6667, 0.2638], ["H", 0.3333, 0.0, 0.2638], ["H", 0.1667, 0.1667, 0.2638], ["H", 0.3333, 0.5, 0.2638], ["H", 0.5, 0.8333, 0.2638], ["H", 0.5, 0.3333, 0.2638], ["H", 0.6667, 0.6667, 0.2638], ["H", 0.8333, 0.0, 0.2638], ["H", 0.6667, 0.1667, 0.2638], ["H", 0.8333, 0.5, 0.2638], ["H", 0.0, 0.8333, 0.2638], ["H", 0.0, 0.3333, 0.2638], ["O", 0.3311, 0.6802, 0.6506], ["Y", 0.116, 0.7488, 0.8077], ["O", 0.8532, 0.1701, 0.6522], ["Y", 0.1763, 0.5039, 0.6782], ["O", 0.4315, 0.2502, 0.7078], ["Ti", 0.0183, 0.8382, 0.674], ["N", 0.5119, 0.2993, 0.9045], ["O", 0.2978, 0.4357, 0.7578], ["N", 0.4944, 0.007, 0.9601], ["O", 0.9294, 0.371, 0.8089], ["O", 0.1655, 0.8932, 0.7029], ["O", 0.8657, 0.7471, 0.7035], ["Y", 0.5125, 0.0864, 0.8039], ["O", 0.4394, 0.8472, 0.8836], ["O", 0.3274, 0.1686, 0.6503], ["N", 0.2247, 0.5688, 0.9095], ["Y", 0.0251, 0.1373, 0.8746], ["Y", 0.3552, 0.8628, 0.6823], ["N", 0.9678, 0.2359, 0.9153], ["O", 0.0162, 0.3249, 0.7081], ["O", 0.3256, 0.6845, 0.9637], ["Y", 0.8604, 0.3421, 0.7595], ["N", 0.278, 0.6606, 0.7183], ["O", 0.3003, 0.9232, 0.7797], ["O", 0.0203, 0.254, 0.7662], ["Y", 0.4482, 0.404, 0.8622], ["O", 0.3911, 0.4463, 0.8163], ["O", 0.7982, 0.9081, 0.7828], ["Ti", 0.6553, 0.2855, 0.8836], ["O", 0.5048, 0.5166, 0.9628], ["O", 0.6148, 0.1105, 0.9033], ["N", 0.8178, 0.4502, 0.7218], ["O", 0.6654, 0.3436, 0.6499], ["Y", 0.5172, 0.707, 0.8187], ["Ti", 0.3153, 0.7696, 0.7544], ["O", 0.8364, 0.6682, 0.9636], ["O", 0.5943, 0.6693, 0.8627], ["O", 0.3539, 0.1687, 0.9624], ["Y", 0.6598, 0.6712, 0.6759], ["N", 0.6559, 0.3365, 0.7894], ["Ti", 0.846, 0.7672, 0.7949], ["Y", 0.5054, 0.8427, 0.9326], ["O", 0.8522, 0.6801, 0.6499], ["O", 0.7908, 0.6844, 0.9042], ["N", 0.672, 0.32, 0.9599], ["O", 0.9898, 0.4838, 0.6514], ["Y", 0.6677, 0.9297, 0.7423], ["O", 0.0864, 0.7191, 0.9109], ["Y", 0.9962, 0.8381, 0.9337], ["Y", 0.6567, 0.5042, 0.9349], ["Y", 0.9179, 0.6252, 0.8744], ["O", 0.8397, 0.0358, 0.7073], ["O", 0.3507, 0.1542, 0.8313], ["Y", 0.2965, 0.0552, 0.7346], ["O", 0.6061, 0.5526, 0.7354], ["O", 0.679, 0.8654, 0.9637], ["N", 0.8258, 0.4215, 0.9037], ["Ti", 0.3464, 0.2958, 0.6796], ["O", 0.1569, 0.6147, 0.7777], ["N", 0.4604, 0.7345, 0.7659], ["N", 0.9839, 0.0114, 0.96], ["O", 0.1597, 0.3125, 0.6522], ["Ti", 0.7688, 0.3963, 0.8219], ["O", 0.4403, 0.9544, 0.7286], ["O", 0.5346, 0.9199, 0.8285], ["O", 0.4837, 0.4733, 0.6525], ["O", 0.9195, 0.7095, 0.7653], ["Ti", 0.2688, 0.6863, 0.8735], ["O", 0.8212, 0.1689, 0.9657], ["Ti", 0.7632, 0.8218, 0.8815], ["O", 0.9783, 0.9237, 0.8851], ["O", 0.0465, 0.9214, 0.8104], ["Ti", 0.4191, 0.6089, 0.7293], ["Ti", 0.8532, 0.0465, 0.9411], ["O", 0.1832, 0.348, 0.9625], ["Y", 0.1811, 0.4375, 0.801], ["N", 0.7251, 0.9276, 0.907], ["Ti", 0.1681, 0.3735, 0.9223], ["Ti", 0.8539, 0.3348, 0.9372], ["Y", 0.4974, 0.4187, 0.7765], ["Ti", 0.9688, 0.1223, 0.6793], ["O", 0.7025, 0.1113, 0.7725], ["O", 0.5673, 0.7558, 0.7083], ["O", 0.6695, 0.4305, 0.8541], ["Y", 0.8019, 0.3271, 0.6793], ["O", 0.1584, 0.8209, 0.6497], ["O", 0.0903, 0.2018, 0.8253], ["O", 0.5053, 0.0082, 0.6512], ["O", 0.66, 0.6318, 0.7985], ["O", 0.2924, 0.6038, 0.8396], ["Ti", 0.1498, 0.6474, 0.9411], ["Ti", 0.1956, 0.1138, 0.8094], ["O", 0.6647, 0.832, 0.6498], ["O", 0.7976, 0.9904, 0.8509], ["Ti", 0.7998, 0.604, 0.7323], ["O", 0.3189, 0.44, 0.7021], ["N", 0.6865, 0.1897, 0.8445], ["Y", 0.8525, 0.1123, 0.8074], ["O", 0.156, 0.8157, 0.9637], ["N", 0.9978, 0.9877, 0.6551], ["O", 0.141, 0.7287, 0.8548], ["O", 0.2382, 0.3125, 0.8903], ["Ti", 0.144, 0.2993, 0.7331], ["O", 0.2773, 0.1826, 0.7726], ["Ti", 0.6314, 0.0122, 0.8655], ["O", 0.8878, 0.6213, 0.8231], ["O", 0.1481, 0.1638, 0.7072], ["N", 0.9975, 0.4886, 0.9606], ["Ti", 0.4988, 0.1658, 0.9401]]}, "definitions": "The barrier for holes is the channel's valence edge less the insulator's, and that for electrons is the insulator's conduction edge less the channel's. By our own rule, the glass's valence edge passes over one filled level for every 20 anions, which in oxides usually puts it 0.2 to 0.7 eV under the highest, and with nitrogen can put it further. Its conduction edge passes over up to as many empty levels that are spread over fewer than ten atoms.", "run_times": ["r²SCAN and HSE06 on the channel's crystal (8 atoms): 8 s on 16 vCPUs (Intel Xeon).", "melt, quench and vibrations of the glass with PET-MAD, 6 runs (104 atoms): 1,486 to 3,245 s each on 4 vCPUs (AMD EPYC).", "r²SCAN relaxation of the glass in the DFT code, 6 runs (104 atoms): 222 to 560 s each on 16 vCPUs (AMD EPYC).", "levels of the glass in the DFT code, once with HSE06 and twice with dielectric-dependent PBE0, 6 runs (104 atoms): 264 to 636 s each on 16 vCPUs (AMD EPYC, Intel Xeon).", "melt and quench of the insulator on the channel with PET-MAD, 10 runs (277 atoms): 1,412 to 1,787 s each on 16 vCPUs (AMD EPYC).", "r²SCAN relaxation of the stack in the DFT code, 10 runs (373 atoms): 237 to 452 s each on 16 vCPUs (AMD EPYC, Intel Xeon)."]}